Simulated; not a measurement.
{"formula": "TiNb2In", "space_group": "P4/mmm", "property": "optical response and colour of a metal", "method": {"name": "r²SCAN", "program": "dft", "known_error": "In our tests on 21 metals, its reflectance near 633 nm missed the measured one by 4 percentage points in the median, but by 19 to 28 in copper, TiN and AuAl₂, and in an earlier test by 38 in VN."}, "notes": ["The spectrum is that of independent particles, without local fields or spin–orbit coupling. The free electrons' damping isn't calculated, but taken as 0.1 eV. The transitions between bands are smeared by 0.1 eV, and their lifetimes, which would smooth peaks and dips, are left out.", "A reflectance is a flat surface's at normal incidence, and the colour is that of its mirror reflection in daylight. They and ε are means over polarisations. The film is free-standing and has that mean ε, and the sunlight is AM1.5G. The sphere is far smaller than the wavelength, and a value for a range is a mean over photon energy. The dip is the lowest clear local minimum from 390 to 750 nm, and its place is only rough.", "The lowest plasmon is taken as the first energy at which ε₁ rises through zero with an ε₂ under 2, or under 5 if that zero is sharp. The strongest peak of energy loss can lie far higher. Over 8 eV ε₁ often grazes zero, so the plasmon can be many eV wide, and another zero could have counted. Its energy hasn't been tested against measurement."], "values": {"unscreened_plasma_energy_of_free_electrons_eV": 4.17, "least_unscreened_plasma_energy_over_polarisations_eV": 3.51, "polarisation_of_plasmon_and_onset": "across c", "lowest_plasmon_eV": 18.14, "interband_onset_eV": null, "reflectance_percent": {"450 nm": 57, "550 nm": 57, "633 nm": 58, "650 nm": 58}, "permittivity_at_633_nm": {"ε1": -0.38, "ε2": 26}, "dip_in_reflectance": {"wavelength_nm": 410, "reflectance_percent": 53}, "interband_ε2": {"0.5 eV": 61, "0.75 eV": 64, "1 eV": 39, "1.25 eV": 29, "1.5 eV": 30, "2 eV": 25, "3 eV": 18, "5 eV": 7.5}, "plasmonic_quality_−ε1/ε2_at_633_nm": 0.01, "colour_CIELAB": {"L*": 80, "a*": -1, "b*": 1, "C*": 1}, "sunlight_absorbed_by_an_opaque_piece_percent": 39, "daylight_through_a_10_nm_film_percent": 18, "width_of_hyperbolic_range_eV": 0.0, "absorption_of_a_small_sphere_in_water_um2_per_um3": {"400 to 700 nm": 12, "700 to 1350 nm": 4.2}, "mean_interband_ε2_from_800_to_2500_nm": 44}, "structure": {"cell": {"a": 4.001, "c": 4.58}, "sites": [["Ti", "1a", 0, 0, 0], ["Nb", "2e", 0, 0.5, 0.5], ["In", "1c", 0.5, 0.5, 0]], "relaxed_in": "r²SCAN", "starting_structure": "a calculated one from the Alexandria database"}, "ground_state": {"method": "r²SCAN", "program": "dft", "energy_above_hull_meV_per_atom": 27, "magnetic_order": "none"}, "notes_on_the_results": {"notes": ["The free electrons' plasma energy is 4.17 eV (4.5 across c and 3.5 along c). The plasmon is given for light polarised across c, where the crystal conducts best. That polarisation's ε₁ first rises through zero at 0.56 eV, but with an ε₂ of 84 that is too damped to count as a plasmon. The lowest zero that is sharp, or has little loss, is the plasmon at 18.14 eV.", "Up to 8 eV, the mean ε₂ of the transitions between bands has a local peak of 8.4 at 5.7 eV. For light polarised across c, the ε₂ of the transitions between bands is already over 1 at 0.3 eV, the lowest energy that is looked at, so no onset is given. A clear window, in which it stays under 1 just above the plasmon, is looked for only where the plasmon lies under 5 eV.", "At 633 nm, depending on the polarisation, it reflects 57% across c and 61% along c, a contrast of 4 points.", "The absorption of a small sphere of it in water has no strong, clear peak between 0.5 and 5 eV, but rises to 71 μm² per μm³ by 5 eV. The sphere's plasmon needs ε₁ near −3.5 and a small ε₂.", "From 0.98 eV to 1.93 eV, ε₁ is negative for one polarisation and positive for another, and that is the widest of several such stretches. But to count as hyperbolic it has to be larger in size than ε₂ in both, and no such range is 0.05 eV wide. Within that stretch it comes nearest at 1.20 eV, where ε is −12 + 38i across c and 9.3 + 21i along c."]}, "run_times": {"this_property": ["r²SCAN single point with independent-particle optics (4 atoms, 768 k-points, 384-point k-mesh for the optics, 64 bands, k·p interpolation between the k-points): 29 s on 4 vCPUs (AMD EPYC)."]}}